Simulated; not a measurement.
{"formula": "CdCr2Se4", "space_group": "Fd-3m", "property": "a first look at the mean thermal expansion and, from orthorhombic up, each axis's", "method": {"name": "quasi-harmonic phonons in a learned potential, starting from the crystal as relaxed in r²SCAN", "program": "the learned potential PET-OMat", "settings": {"potential": "PET-OMat"}, "run_in": "PET-OMat", "by_quantity": ["bulk modulus: PET-OMat, Reuss's bound at 300 K, on a structure that the potential relaxed and DFT didn't", "Grüneisen parameter, linear thermal expansion: PET-OMat, quasi-harmonic to first order, on a structure that the potential relaxed and DFT didn't, at 300 K", "heat capacity: PET-OMat, quasi-harmonic to first order, at constant pressure, on a structure that the potential relaxed and DFT didn't, at 300 K", "mean linear thermal expansion: PET-OMat, quasi-harmonic to first order, on a structure that the potential relaxed and DFT didn't"], "in_general": "The potential, not DFT, relaxes the crystal, whose phonons are calculated with it pulled and pushed. Grüneisen's relation gives the expansion, at the volume of 0 K. A potential's phonons can change erratically with strain. Which axis expands most is often wrong. The potential gives the forces and stresses. Our own scripts relax the crystal and take its compliance and force constants by finite differences, phonopy interpolates those, and the scripts sum over the modes.", "caveats": ["This first-order formula was chosen here over the full quasi-harmonic one because it matched measured expansions better, and this crystal may have been among those compared."]}, "notes": ["Thermal expansion, quasi-harmonic to first order, in the learned potential PET-OMat, which learned PBE. The potential itself relaxed the crystal, to 22.90 Å³ per atom, and every value here is for that structure, which DFT didn't relax. The phonons are on a dense mesh, with the crystal pulled and pushed a little. It leaves out electrons, spins, defects, melting and other changes of phase, and any anharmonicity beyond the modes' shift with strain. PET-OMat takes no spins as input, and learned mostly from parallel ones."], "structure": {"origin_choice": 2, "cell": {"a": 10.81}, "sites": [["Cd", "8a", 0.125, 0.125, 0.125], ["Cr", "16d", 0.5, 0.5, 0.5], ["Se", "32e", 0.2646, 0.2646, 0.2646]], "relaxed_in": "r²SCAN", "starting_structure": "a measured one from the Crystallography Open Database"}, "values": {"mean_linear_thermal_expansion_at_300_K_by_a_learned_potential_in_10⁻⁶/K": 12.4, "mean_linear_thermal_expansion_from_300_to_1000_K_by_a_learned_potential_in_10⁻⁶/K": 12.9, "mean_Grüneisen_parameter_at_300_K_by_a_learned_potential": 1.4, "thermal_pressure_coefficient_at_300_K_by_a_learned_potential_in_MPa/K": 2.39, "Reuss_bulk_modulus_at_300_K_by_a_learned_potential_in_GPa": "61.9 (and 66.0 at 0 K without vibrations)", "heat_capacity_at_constant_pressure_at_300_K_by_a_learned_potential_in_J/(K·mol_of_atoms)": 24.0, "thermal_expansion_along_a_at_300_K_by_a_learned_potential_in_10⁻⁶/K": 12.4, "thermal_expansion_along_b_at_300_K_by_a_learned_potential_in_10⁻⁶/K": 12.4, "thermal_expansion_along_c_at_300_K_by_a_learned_potential_in_10⁻⁶/K": 12.4}, "notes_on_the_results": {"notes": ["At 300 K the mean linear coefficient is 12.4 × 10⁻⁶/K. The mean coefficient is 8.1 at 100 K, 11.5 at 200 K, 12.7 at 400 K, 12.9 at 500 K, 13.0 at 700 K, 13.1 at 1000 K and 13.1 at 1300 K, and averages 12.9 from 300 to 1000 K. The modes and the stiffness are kept as at 0 K, so a real crystal's coefficient usually rises further when hot.", "At 300 K the coefficient is the mean Grüneisen parameter, 1.40, times the heat capacity, 1.70 J/(K cm³), over three times the bulk modulus, 64.4 GPa by Reuss's bound, all at the volume that zero-point motion gives at 0 K. The first two multiply to the thermal pressure coefficient, by which the pressure rises at fixed volume: 2.39 MPa/K.", "The lowest third of the modes, at 82 cm⁻¹ on average and with 54% of their kinetic energy on Se, have a Grüneisen parameter of 1.05, and add 3.2 × 10⁻⁶/K to the mean coefficient. For the middle third (160 cm⁻¹, 85% on Se) those are 1.53 and 4.5, and for the highest (237 cm⁻¹, 66% on Cr) 1.66 and 4.6.", "Zero-point motion changes the static crystal's volume by +0.49%, and warming to 300 K by a further +0.77%. That takes the bulk modulus from the static crystal's 66.0 GPa to 61.9. The heat capacity at 300 K is 23.6 J/(K·mol of atoms) at constant volume, and 24.0 at constant pressure."]}, "run_times": {"this_calculation": ["The learned potential PET-OMat, relaxation (14 atoms): 9 s on 4 vCPUs (AMD EPYC).", "The learned potential PET-OMat, relaxation, and quasi-harmonic phonons in supercells (14-atom unit cell): 69 s on 4 vCPUs (AMD EPYC).", "Together these used 5.2 vCPU-minutes."]}}